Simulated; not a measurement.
{"formula": "TiIn2", "space_group": "P4/mmm", "property": "optical response and colour of a metal", "method": {"name": "r²SCAN", "program": "dft", "known_error": "In our tests on 21 metals, its reflectance near 633 nm missed the measured one by 4 percentage points in the median, but by 19 to 28 in copper, TiN and AuAl₂, and in an earlier test by 38 in VN."}, "notes": ["The spectrum is that of independent particles, without local fields or spin–orbit coupling. The free electrons' damping isn't calculated, but taken as 0.1 eV. The transitions between bands are smeared by 0.1 eV, and their lifetimes, which would smooth peaks and dips, are left out.", "A reflectance is a flat surface's at normal incidence, and the colour is that of its mirror reflection in daylight. They and ε are means over polarisations. The film is free-standing and has that mean ε, and the sunlight is AM1.5G. The sphere is far smaller than the wavelength, and a value for a range is a mean over photon energy. The dip is the lowest clear local minimum from 390 to 750 nm, and its place is only rough.", "These are the figures of the magnetic order that is given, and can change much with that order. The plasma energy and colour can be far off if the moments are false.", "The lowest plasmon is taken as the first energy at which ε₁ rises through zero with an ε₂ under 2, or under 5 if that zero is sharp. The strongest peak of energy loss can lie far higher. Over 8 eV ε₁ often grazes zero, so the plasmon can be many eV wide, and another zero could have counted. Its energy hasn't been tested against measurement.", "The remaining notes are on the crystal's structure and ground state.", "r²SCAN can give a metal moments that are too large, or that the real one lacks, and can choose the wrong order."], "values": {"unscreened_plasma_energy_of_free_electrons_eV": 4.87, "least_unscreened_plasma_energy_over_polarisations_eV": 3.8, "polarisation_of_plasmon_and_onset": "across c", "lowest_plasmon_eV": 12.88, "interband_onset_eV": null, "reflectance_percent": {"450 nm": 49, "550 nm": 49, "633 nm": 46, "650 nm": 46}, "permittivity_at_633_nm": {"ε1": 5.6, "ε2": 17}, "dip_in_reflectance": {"wavelength_nm": 630, "reflectance_percent": 46}, "interband_ε2": {"0.5 eV": 23, "0.75 eV": 28, "1 eV": 24, "1.25 eV": 17, "1.5 eV": 17, "2 eV": 17, "3 eV": 17, "5 eV": 6.6}, "colour_CIELAB": {"L*": 75, "a*": -2, "b*": -1, "C*": 2}, "sunlight_absorbed_by_an_opaque_piece_percent": 46, "daylight_through_a_10_nm_film_percent": 24, "width_of_hyperbolic_range_eV": 0.0, "absorption_of_a_small_sphere_in_water_um2_per_um3": {"400 to 700 nm": 12, "700 to 1350 nm": 6.8}, "mean_interband_ε2_from_800_to_2500_nm": 22}, "structure": {"cell": {"a": 3.037, "c": 7.106}, "sites": [["Ti", "1a", 0, 0, 0], ["In", "2h", 0.5, 0.5, 0.2982]], "relaxed_in": "r²SCAN", "starting_structure": "a calculated one from the Alexandria database"}, "ground_state": {"method": "r²SCAN", "program": "dft", "energy_above_hull_meV_per_atom": 62, "magnetic_order": "ferromagnetic"}, "notes_on_the_results": {"notes": ["The free electrons' plasma energy is 4.87 eV (5.3 across c and 3.8 along c). The plasmon is given for light polarised across c, where the crystal conducts best. That polarisation's ε₁ first rises through zero at 1.40 eV, but with an ε₂ of 16 that is too damped to count as a plasmon. The lowest zero that is sharp, or has little loss, is the plasmon at 12.88 eV.", "Up to 8 eV, the mean ε₂ of the transitions between bands has local peaks of 30 at 0.8 eV and 23 at 4.0 eV. For light polarised across c, the ε₂ of the transitions between bands is already over 1 at 0.3 eV, the lowest energy that is looked at, so no onset is given. A clear window, in which it stays under 1 just above the plasmon, is looked for only where the plasmon lies under 5 eV.", "At 633 nm, depending on the polarisation, it reflects 48% across c and 42% along c, a contrast of 7 points by the unrounded values.", "The absorption of a small sphere of it in water has no strong, clear peak between 0.5 and 5 eV, but rises to 55 μm² per μm³ by 5 eV. The sphere's plasmon needs ε₁ near −3.5 and a small ε₂.", "From 0.70 eV to 1.40 eV, ε₁ is negative for one polarisation and positive for another, and that is the widest of several such stretches. But to count as hyperbolic it has to be larger in size than ε₂ in both, and no such range is 0.05 eV wide. Within that stretch it comes nearest at 1.29 eV, where ε is −4.8 + 16i across c and 5.3 + 19i along c."]}, "run_times": {"this_property": ["r²SCAN single point with independent-particle optics (3 atoms, 3,456 k-points, 45 bands, k·p interpolation between the k-points, spin-polarised): 2.6 min on 4 vCPUs (Intel Xeon)."]}}